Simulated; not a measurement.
{"formula": "Sr2TiNbO6", "space_group": "P4/mmm", "property": "a calculation that gave no result", "of": {"calculation": "the spins' linear response", "settings": {"transition": "Curie", "functional": "r2SCAN"}}, "method": {"name": "the spins' linear response, for the crystal as relaxed in r²SCAN+U (U = 1.4 eV on Ti)", "program": "dft"}, "notes": ["The remaining notes are on the crystal's structure and ground state.", "r²SCAN+U can choose the wrong magnetic order, or give one to a crystal that really has none."], "caution": "The crystal's structure or ground state is in some doubt; see the notes after the results.", "structure": {"cell": {"a": 3.98, "c": 7.952}, "sites": [["Sr", "2g", 0, 0, 0.2347], ["Ti", "1c", 0.5, 0.5, 0], ["Nb", "1d", 0.5, 0.5, 0.5], ["O", "2e", 0, 0.5, 0.5], ["O", "2f", 0, 0.5, 0], ["O", "2h", 0.5, 0.5, 0.2481]], "relaxed_in": "r²SCAN+U (U = 1.4 eV on Ti)", "starting_structure": "a calculated one from the Alexandria database"}, "ground_state": {"method": "r²SCAN+U", "program": "dft", "energy_above_hull_meV_per_atom": 5, "magnetic_order": "ferromagnetic", "kind_of_order_is_decided_in_this_method": false}, "notes_on_the_results": {"notes": ["The calculation in r²SCAN gave no ordering temperature. The response leaves out the U with which the crystal was relaxed. In this calculation the moments die, so there is nothing to couple.", "The remaining notes are on the crystal's structure and ground state.", "The crystal lies 5 meV per atom above another structure of this formula, one from Alexandria in space group C2/m.", "The magnetic order is undecided, since the lowest states are too close to rank with confidence.", "The crystal comes out as a metal with its U, which suits insulators: a U favours moments, and an order of charges or orbitals that would open a gap can be missed."]}, "run_times": {"this_calculation": ["r²SCAN single point (10 atoms, 128 k-points, spin-polarised, light settings): 50 s on 4 vCPUs (Intel Xeon)."]}}